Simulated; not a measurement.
{"formula": "VFe5Al4", "space_group": "P4/mmm", "property": "magnetic ground state among collinear orders", "method": {"name": "r²SCAN", "program": "dft", "known_error": "On metals of V to Ni other than oxides and halides in our tests, it told rightly whether a magnet has a net moment or is an antiferromagnet in 82 of 96, made strong magnets' net moments 14% too large on average, and gave moments to 13 of 22 that have no magnetic order. Its competing phases and elements may have used any of our builds. Put on one zero, their energies agreed within 0.13 meV per atom in nine of ten, but about one magnetic run in fifty ended in another state."}, "notes": ["The moments are spins alone, and a site's is that within a sphere whose radius is about 0.4 of its atom's shortest bond.", "A label such as Fe1 counts that element's sites, in the structure's order.", "Moments that are too large can reverse the polarisation's sign, as they do in iron.", "r²SCAN puts the magnetic metals Cr, Fe and Co too low in energy beside many of their compounds, so one that has been made can seem unstable, most of all where that element is among its competing phases.", "In our tests r²SCAN made most magnetic metals' net moments too large, a few by over half. A weak moment can be several times too large, and even a large one may not be real."], "caution": "Some of these results are doubtful; see the notes after them.", "values": {"magnetic_order": "ferrimagnetic", "kind_of_order_is_decided_in_this_method": false, "net_moment_μB_per_formula_unit": 2.62, "magnetisation_T": 0.25, "site_moments_μB": {"Fe1": -2.53, "Fe2": 0.16, "Fe3": 2.53, "Al1": -0.05}, "spin_polarisation_at_fermi_level_percent": -48, "list_of_orders": [{"order": "spins opposed in none of the Fe1–Fe1 pairs at 2.76 Å, all of the Fe1–Fe3 pairs at 3.49 Å and all of the Fe3–Fe3 pairs at 9.21 Å", "energy_meV_per_magnetic_atom": -41}, {"order": "the ground state's order (spins opposed in none of the Fe1–Fe1 pairs at 2.76 Å, all of the Fe1–Fe3 pairs at 3.49 Å and none of the Fe3–Fe3 pairs at 9.21 Å)", "energy_meV_per_magnetic_atom": -41}, {"order": "spins opposed in all of the Fe1–Fe1 pairs at 2.76 Å, none of the Fe1–Fe3 pairs at 3.49 Å and none of the Fe3–Fe3 pairs at 9.21 Å", "energy_meV_per_magnetic_atom": -4.3}, {"order": "parallel spins", "energy_meV_per_magnetic_atom": 0}]}, "structure": {"cell": {"a": 2.765, "c": 16.189}, "sites": [["V", "1a", 0, 0, 0], ["Fe", "1d", 0.5, 0.5, 0.5], ["Fe", "2h", 0.5, 0.5, 0.085], ["Fe", "2h", 0.5, 0.5, 0.2845], ["Al", "2g", 0, 0, 0.1789], ["Al", "2g", 0, 0, 0.3923]], "relaxed_in": "r²SCAN", "starting_structure": "a calculated one from the Alexandria database"}, "ground_state": {"method": "r²SCAN", "program": "dft", "energy_above_hull_meV_per_atom": 65}, "notes_on_the_results": {"notes": ["By their coarse meshes of k-points, the list's energies can be several meV off.", "The polarisation is averaged over about 0.1 eV, and is negative since it favours the minority spin.", "The magnetic order is undecided, since the lowest states are too close to rank with confidence. One of them has opposed spins and no net moment, and the values are for another. Spins are parallel out to 2.76 Å, and opposed in all of the Fe1–Fe3 pairs at 3.49 Å and in none of the Fe1–Fe1 pairs at 3.91 Å. That leaves out the Fe atoms with smaller moments.", "This is the lowest state found from 51 collinear starts. The list's distances and energies, per magnetic atom, are from rougher runs with fewer k-points, on one structure close to the final one. With the two compared states relaxed and with the full k-points, this state lies 38 meV per magnetic atom below the state that parallel spins led to. The order that is lowest in the list ends 0.1 meV per magnetic atom above this one. Some spins of a parallel start turned over by themselves, so there is no relaxed parallel state to compare with. The list leaves out further states, from +93 up. The atoms that count as magnetic here are 3/5 of the Fe."]}}